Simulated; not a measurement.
{"formula": "Si3N4", "space_group": "P31c", "property": "point defect", "of": {"defect": "N vacancy", "site": ["N", "2a", 0, 0, 0.2927]}, "method": {"name": "DD-RSH-CAM supercell at one k-point, with the atoms relaxed from where r²SCAN left them after a search in PBEsol, and corrected for its size, with r²SCAN's changes of energy in a larger supercell of 168 atoms", "program": "VASP 6.6.1, with our DFT code for the band gap and the permittivities, and pydefect 0.10.1 for the correction", "known_error": "Seven anion vacancies' levels were 0.2 eV from measured ones on average; those tests had no larger supercell and no relaxation in the hybrid."}, "notes": ["An element's sites are numbered in the order in which the structure lists them.", "The remaining notes are on the crystal's structure and ground state.", "The gap in r²SCAN is typically 20 to 30% too narrow, by our tests."], "caution": "Some of these results are doubtful; see the notes after them.", "values": {"host_band_gap_eV": 7.29, "stable_charges": [1, 0, -1, -2, -3], "transition_levels": [{"charges": "+1/0", "above_valence_band_eV": 3.31, "below_conduction_band_eV": 3.98}, {"charges": "0/-1", "above_valence_band_eV": 3.91, "below_conduction_band_eV": 3.39}, {"charges": "-1/-2", "above_valence_band_eV": 5.74, "below_conduction_band_eV": 1.55}, {"charges": "-2/-3", "above_valence_band_eV": 6.05, "below_conduction_band_eV": 1.25}], "capture_of_a_carrier": {"charge_before": -1, "captures": "hole", "zero_phonon_line_eV": 3.91, "relaxation_energy_eV": 1.07, "mean_phonon_energy_meV": 80, "huang_rhys_factor": 13.4, "classical_barrier_to_nonradiative_capture_eV": 1.88, "emission_peak_if_radiative_eV": 2.84, "emission_width_at_300_K_eV": 0.72}}, "structure": {"cell": {"a": 7.752, "c": 5.62}, "sites": [["Si", "6c", 0.082, 0.5125, 0], ["Si", "6c", 0.0863, 0.8329, 0.2921], ["N", "2a", 0, 0, 0.2927], ["N", "2b", "1/3", "2/3", 0.9444], ["N", "6c", 0.0034, 0.6852, 0.0386], ["N", "6c", 0.0455, 0.3902, 0.2727]], "relaxed_in": "r²SCAN", "starting_structure": "a calculated one from the Materials Project"}, "ground_state": {"method": "r²SCAN", "program": "our DFT code", "energy_above_hull_meV_per_atom": 0, "magnetic_order": "none"}, "notes_on_the_results": {"notes": ["Charges from +3 to −3 were calculated, in a supercell of 84 atoms whose images lie 9.6 Å apart. There, at one mean-value k-point, away from Γ, VASP relaxed 54 defect structures with PBEsol, and then, with r²SCAN, the best at each charge that the defect held. A relaxation stops, often at its first step in the second functional, once it is predicted to gain under 4 meV more in the first or 8 meV in the second, and that gain is counted. One that runs out of steps may have up to 50 meV left. The size correction (after Kumagai and Oba) uses a static permittivity of 7.6 to 7.8 by axis. Each of three sites of N had its own search through the charges. The numbers here are for the site N1, on which the defect costs least in r²SCAN, to within 0.1 eV, in mid-gap. Of the four sites that N has, only three were calculated.", "VASP then relaxed the perfect cell and five of the defect's structures in DD-RSH-CAM, on the same lattice. The perfect cell's atoms moved by up to 0.02 Å, which gained 0.03 eV, and the defect's structures were given the same moves beforehand. The valence-band top is the perfect cell's highest level, moved by r²SCAN's step from its k-point to the true top. The gap of 7.29 eV is DD-RSH-CAM's by our DFT code on r²SCAN's structure, plus the 0.02 eV by which relaxing widened it at the cell's k-point. DD-RSH-CAM's share of exact exchange falls from 100% at short range to 25% at long range, which is the inverse of the crystal's electronic permittivity, and is half way between at 0.3 Å.", "With r²SCAN, VASP also relaxed the states that are stable or nearly so in a larger supercell, of 168 atoms whose images lie 13.4 Å apart, and corrected them likewise. That changed their energies by +0.01 eV at +1, −0.01 eV at 0, −0.03 eV at −1, +0.01 eV at −2 and +0.02 eV at −3. DD-RSH-CAM wasn't run in that cell, and its energies at those charges are given the same changes.", "As the Fermi level rises through the gap, the defect's charge goes from +1 to 0, then −1, then −2, then −3. (+1/0) lies 3.31 eV above the valence-band top and 3.98 eV below the conduction-band bottom. (0/−1) lies 3.91 eV above the valence-band top and 3.39 eV below the conduction-band bottom. (−1/−2) lies 5.74 eV above the valence-band top and 1.55 eV below the conduction-band bottom. (−2/−3) lies 6.05 eV above the valence-band top and 1.25 eV below the conduction-band bottom.", "Counting from the valence-band top, the study from r²SCAN's energies, in HSE06's gap of 6.1 eV, has (+1/0) at 2.65 eV; (0/−1) at 3.26 eV; (−1/−2) at 5.08 eV; (−2/−3) at 5.43 eV. That puts (+1/0) 3.49 eV, (0/−1) 2.87 eV, (−1/−2) 1.05 eV and (−2/−3) 0.71 eV below HSE06's conduction-band bottom.", "At a charge of +1, its 3 nearest Si (at first 1.73 Å away) move about 0.05 Å outwards. At a charge of 0, with one unpaired electron and 56% of the atoms' spin on two Si, its 3 nearest Si (at first 1.73 Å away) move by up to 0.2 Å inwards. At a charge of −1, its 3 nearest Si (at first 1.73 Å away) move by up to 0.4 Å inwards. At a charge of −2, with one unpaired electron and 50% of the atoms' spin on two Si, its 3 nearest Si (at first 1.73 Å away) move by 0.1 to 0.3 Å inwards. At a charge of −3, its 3 nearest Si (at first 1.73 Å away) move about 0.25 Å inwards.", "The defect's own relaxation in DD-RSH-CAM gained 0.01 eV at +1, 0.01 eV at 0, 0.01 eV at −1, 0.01 eV at −2 and 0.02 eV at −3.", "At a charge of −1 the defect can capture a hole from the valence-band top, which frees 3.91 eV. The atoms then move, by 1.6 amu^½ Å in mass-weighted distance, and give 1.07 eV to phonons, so the emission peaks at 2.84 eV. Of that relaxation, 0.23 eV is the correction for the cell's size, mostly for the ions' polarisation beyond it. The motion and its forces are only those within the cell. By the forces that set off that motion, the phonons' mean energy is 80 meV, and so the Huang–Rhys factor is 13. That makes the band 0.69 eV wide at half its height in the cold, and 0.72 eV at 300 K. The two states' parabolas cross 1.9 eV up, which is the classical barrier to capture without light. Any error in DD-RSH-CAM's gap passes into these energies. Stiff modes rule the phonons' mean energy, so the Huang–Rhys factor is a lower bound. This hybrid's light wasn't checked against measurement.", "The levels on the other sites are only for information, and are from r²SCAN's energies in the first supercell, counted from HSE06's valence-band top. On N3 it costs 0.11 eV more in mid-gap, and has (+1/0) at 2.74 eV; (0/−1) at 3.51 eV; (−1/−2) at 5.13 eV; (−2/−3) at 5.70 eV. On N4 it costs 0.30 eV more in mid-gap, and has (+1/0) at 2.76 eV; (0/−1) at 3.32 eV; (−1/−2) at 5.29 eV; (−2/−3) at 5.66 eV.", "Another form of this crystal is 3 meV per atom lower, so this one may be unstable to a distortion that this supercell can't hold."]}, "run_times": {"this_property": ["Our DFT code, r²SCAN DFPT permittivity and Born charges with their ground state (28 atoms, 36 k-points, 36-point k-mesh for the density and further k-points of its own for the field's response): 18 s on 16 vCPUs (AMD EPYC).", "Our DFT code, RPA@r²SCAN dielectric matrix at one q-point with its ground state (28 atoms, 2 k-points, 1,220 empty bands, 150 eV screening cutoff): 26 s on 16 vCPUs (AMD EPYC).", "Our DFT code, DD-RSH-CAM single point (28 atoms, 24 k-points): 44 s on 16 vCPUs (AMD EPYC).", "Our DFT code, DD-RSH-CAM's screened stand-in single point with band energies (28 atoms, 24 k-points, bands at 1 k-point): 56 s on 16 vCPUs (AMD EPYC).", "Our DFT code, r²SCAN single point (28 atoms, 36 k-points): 8 s on 4 vCPUs (AMD EPYC).", "Our DFT code, HSE06 single point with band energies (28 atoms, 24 k-points, bands at 1 k-point): 51 s on 16 vCPUs (AMD EPYC).", "Our DFT code, r²SCAN single point with band energies (28 atoms, 80 k-points, bands at 4 k-points): 10 s on 4 vCPUs (AMD EPYC).", "Our DFT code, r²SCAN DFPT Γ-point phonons, permittivity and Born charges with their ground state (28 atoms, 36 k-points, 36-point k-mesh for the density and further k-points of its own for the field's response): 52 s on 16 vCPUs (AMD EPYC).", "pydefect, finite-size charge corrections, 66 runs: 1 to 4 s each on 4 vCPUs, summing to 2.5 min.", "Its runs, timed or not, include those on the perfect crystal, and the semilocal search for the defect's structures."]}}